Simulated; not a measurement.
{"formula": "Tl4YAc3Te8", "space_group": "R-3m", "property": "electric field gradients and quadrupole couplings", "method": {"name": "r²SCAN+rVV10", "program": "dft", "known_error": "In our tests on 74 crystals, 83 quadrupole couplings of various elements lay typically 10% from the measured ones, and within 25% four times in five, though small ones can be far off."}, "notes": ["The gradients are for atoms at rest. Vzz is the tensor's principal value of largest size. A site's number counts its element's sites in the structure's order.", "Spin–orbit coupling is left out, which can move the gradients at and beside Tl and Te. In our tests it moved some heavy elements' by next to nothing, and Bi's in Bi₂Se₃ by over half.", "We haven't compared a gradient at Tl1, Tl2 and Ac with measurement, so the known error doesn't cover it.", "The remaining notes are on the crystal's structure and ground state.", "Without spin–orbit coupling, a narrow gap in r²SCAN+rVV10 of a compound of Sb, Te, Hg or Tl can be too wide as well as too narrow."], "structure": {"cell": {"a": 9.383, "c": 24.142}, "sites": [["Tl", "3a", 0, 0, 0], ["Tl", "9e", 0.5, 0, 0], ["Y", "3b", 0, 0, 0.5], ["Ac", "9d", 0.5, 0, 0.5], ["Te", "6c", 0, 0, 0.2451], ["Te", "18h", 0.1582, 0.8418, 0.5751]], "relaxed_in": "r²SCAN+rVV10", "starting_structure": "a calculated one from the Alexandria database"}, "values": {"sites": {"Tl1": {"Vzz_1e21_V_per_m2": -1.39, "asymmetry": 0.0}, "Tl2": {"Vzz_1e21_V_per_m2": -2.21, "asymmetry": 0.3}, "Y": {"Vzz_1e21_V_per_m2": -0.24, "asymmetry": 0.0}, "Ac": {"Vzz_1e21_V_per_m2": 5.24, "asymmetry": 0.31, "Vzz_axis": "at 85° to its shortest bond (to Te)"}, "Te1": {"Vzz_1e21_V_per_m2": 4.07, "asymmetry": 0.0}, "Te2": {"Vzz_1e21_V_per_m2": 5.23, "asymmetry": 0.68}}}, "ground_state": {"method": "r²SCAN+rVV10", "program": "dft", "energy_above_hull_meV_per_atom": 30, "magnetic_order": "none"}, "run_times": {"this_property": ["r²SCAN+rVV10 single point with electric field gradients (16 atoms, 4×4×4 k-mesh): 74 s on 4 vCPUs (Intel Xeon)."]}}